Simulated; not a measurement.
{"formula": "Co2TiSn", "space_group": "Fm-3m", "property": "magnetic moments under pressure", "method": {"name": "r²SCAN, from cells of slightly less and more volume with the shape and atoms relaxed, at 0 K", "program": "dft", "known_error": "In our tests of r²SCAN on three strongly magnetic metals, the net moment's fall with pressure was within 12% of the measured one in two of them, but three times too small in YFe₂, and in 29 crystals whose d ln m/d ln V was 1 or more, another meta-GGA found no magnetic order in half, and typically differed by a factor of two in the rest."}, "notes": ["The values leave out spin–orbit coupling.", "The remaining notes are on the crystal's structure and ground state.", "r²SCAN can give a metal moments that are too large, or that the real one lacks, and can choose the wrong order."], "structure": {"cell": {"a": 6.056}, "sites": [["Co", "8c", 0.25, 0.25, 0.25], ["Ti", "4a", 0, 0, 0], ["Sn", "4b", 0.5, 0.5, 0.5]], "relaxed_in": "r²SCAN", "starting_structure": "a measured one from the Crystallography Open Database"}, "values": {"log_moment_slope_with_log_volume": 1.62, "hydrostatic_bulk_modulus_GPa": 171}, "ground_state": {"method": "r²SCAN", "program": "dft", "energy_above_hull_meV_per_atom": 0, "magnetic_order": "ferromagnetic"}, "notes_on_the_results": {"notes": ["With 2% less and more volume (steps of 0.02 in ln V), and the shape and atoms relaxed, in the same magnetic order, the pressure changes by +3.60 and −3.26 GPa, which is a bulk modulus of 171 GPa.", "The integral of the spin density's size, which is 0.77 μB per atom, changes by −3.15% when squeezed and by +3.34% when stretched, so d ln m/d ln V is 1.62. The net moment doesn't change."]}, "run_times": {"this_property": ["r²SCAN relaxation in a fixed cell, 3 runs (4 atoms, 16×16×16 k-mesh, spin-polarised, 1 step): 16 to 19 s each on 16 vCPUs (Intel Xeon), summing to 54 s."]}}